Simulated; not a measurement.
{"formula": "LaPd5P2", "space_group": "Immm", "property": "Bader charges", "method": {"name": "r²SCAN, with Bader's analysis of the density", "program": "our DFT code", "known_error": "In our tests on over 100 crystals, our DFT code's and VASP's mean charges of an element differed by 0.01 e in the median, and by about 0.3 e at most, in perchlorates, where our DFT code's match a calculation with all the electrons."}, "notes": ["A Bader charge is not an oxidation state: in a salt it's usually smaller, and in an alloy it also counts how the atoms share the space.", "Our own script averages the atoms' charges, and gives any maximum of the density on a bond between two like atoms of a non-metal or metalloid to those atoms.", "Electrons between the atoms, as in an electride, count as an atom's unless the density has a maximum there."], "values": {"mean_charges_e": {"La": 1.69, "Pd": -0.23, "P": -0.28}, "mean_basin_volumes_Å3": {"La": 20.8, "Pd": 17.0, "P": 14.7}}, "structure": {"cell": {"a": 4.143, "b": 6.957, "c": 9.393}, "sites": [["La", "2a", 0, 0, 0], ["Pd", "2d", 0.5, 0, 0.5], ["Pd", "8l", 0, 0.197, 0.3447], ["P", "4j", 0.5, 0, 0.2537]], "relaxed_in": "r²SCAN", "starting_structure": "a calculated one from the Alexandria database"}, "ground_state": {"method": "r²SCAN", "program": "our DFT code", "energy_above_hull_meV_per_atom": 38, "magnetic_order": "none"}, "run_times": {"this_property": ["Our DFT code, r²SCAN single point with Bader charges (8 atoms, 720 k-points): 32 s on 4 vCPUs (AMD EPYC)."]}}